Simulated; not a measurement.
{"formula": "Cs3Ag2PuCl9", "space_group": "P-3m1", "property": "relaxed structure and formation energy", "method": {"name": "r²SCAN+rVV10", "program": "dft", "known_error": "On compounds of Pa to Cm in our tests, with or without rVV10, it missed over 50 measured formation enthalpies by 0.07 to 0.08 eV per atom and 147 volumes by 2.2% on average."}, "notes": ["A learned potential took the relaxation's first steps, and DFT finished it. No distortion of lower symmetry was looked for, except any that an order of spins or orbitals brings, so the crystal may be unstable against one.", "The values with spin–orbit coupling rest on a further run, with no atom moved and the spins started along c. All the others leave it out. With Pa to Cm we haven't tested the coupling's effect on the formation energy against measurement, and it can differ much between functionals and between programs.", "The hull is built from a list of measured and predicted phases of these elements, in the same method. Most of those were relaxed by a learned potential and then loosely by DFT, which in a few left the potential's cell as it was.", "In our tests the cohesive energies of 22 transition metals missed by 0.4 eV per atom on average, and a compound carries its elements' errors in proportion.", "In our tests the cohesive energies of Th to Cm missed by up to 1 eV per atom.", "The density takes Pu's mass number as 244.", "A label such as Cs1 counts that element's sites, in the structure's order.", "The formation energy is relative to bcc Cs, fcc Ag, distorted δ-Pu (not its usual form, antiferromagnetic in r²SCAN+rVV10, unlike the real metal) and Cl₂ molecules.", "Our list of phases has no other structure of this formula, so none was compared.", "A partly filled 5f shell has several states in r²SCAN, and a calculation can end in one that is up to 0.1 eV per atom above the lowest, with another gap and another ranking of the magnetic orders.", "The moments on plutonium are the spins alone, without the orbital moment, which opposes the spin and is usually as large or larger. The real moments on plutonium, and their order, may be quite different, or they may vanish. With five 5f electrons plutonium's real moment is about 1 μB at most, and with six it is zero, so a larger spin here doesn't mean a larger real moment.", "Plutonium has no stable isotope, so this crystal is radioactive.", "Its gap is called direct or indirect in the zone of the magnetic cell, which is twice as large as the crystal's primitive cell and folds its bands. r²SCAN puts the filled 5f levels of plutonium too high and the empty ones too low, so the real gap may be much wider than r²SCAN's, as it was by 1.5 to 2 eV in our tests of three dioxides.", "Its band edges weren't searched for again with spin–orbit coupling, so its gap with that may be too wide. Its two gaps alone don't show whether spin–orbit coupling has inverted the bands.", "r²SCAN+rVV10 can choose the wrong magnetic order, or give one to a crystal that really has none."], "caution": "Some of these results are doubtful; see the notes after them.", "structure": {"cell": {"a": 7.481, "c": 9.225}, "sites": [["Cs", "1a", 0, 0, 0], ["Cs", "2d", "1/3", "2/3", 0.3019], ["Ag", "2d", "1/3", "2/3", 0.8472], ["Pu", "1b", 0, 0, 0.5], ["Cl", "3e", 0.5, 0, 0], ["Cl", "6i", 0.1669, 0.8331, 0.6611]], "relaxed_in": "r²SCAN+rVV10", "before_relaxation": {"source": "a calculated one from the Alexandria database", "space_group": "P-3m1", "cell": {"a": 7.652, "c": 9.448}, "sites": [["Cs", "1a", 0, 0, 0], ["Cs", "2d", "1/3", "2/3", 0.2958], ["Ag", "2d", "1/3", "2/3", 0.8501], ["Pu", "1b", 0, 0, 0.5], ["Cl", "3e", 0.5, 0, 0], ["Cl", "6i", 0.1627, 0.8373, 0.6598]]}}, "values": {"formation_energy_eV_per_atom": -1.898, "energy_above_hull_meV_per_atom": 9, "cohesive_energy_eV_per_atom": 3.51, "band_gap_eV": 0.06, "gap_is_direct": false, "least_direct_gap_eV": 0.14, "density_g_per_cm3": 4.37, "volume_Å3_per_atom": 29.8, "magnetic_order": "antiferromagnetic", "kind_of_order_is_decided_in_this_method": true, "net_moment_μB_per_formula_unit": 0.0, "formation_energy_with_spin_orbit_eV_per_atom": -1.899, "band_gap_with_spin_orbit_eV": 0.15, "dimensions_of_bonding": 3, "is_polar": false, "nearest_neighbours_Å": {"Ag–Cl": 2.58, "Pu–Cl": 2.62, "Cs–Cl": 3.52}, "neighbours": {"Cs1": "12 Cl (6 at 3.74 and 6 at 3.80 Å) [CsCl₁₂ cuboctahedron]", "Cs2": "12 Cl (3 at 3.52, 6 at 3.76 and 3 at 3.95 Å) [CsCl₁₂ cuboctahedron]", "Ag": "6 Cl (3 at 2.58 and 3 at 2.76 Å) [AgCl₆ octahedron, angles 85 to 93°]", "Pu": "6 Cl at 2.62 Å [PuCl₆ octahedron]", "Cl1": "2 Ag at 2.58 Å (180° apart) and 4 Cs (2 at 3.52 and 2 at 3.74 Å)", "Cl2": "1 Pu at 2.62 Å, 1 Ag at 2.76 Å and 4 Cs (2 at 3.76, 1 at 3.80 and 1 at 3.95 Å)"}, "lowest_mixture_of_other_formulas": [{"formula": "Cs2PuCl6", "space_group": "P-3m1", "share_of_atoms": 0.6, "formation_energy_eV_per_atom": -2.354, "structure_is_from": "the Materials Project"}, {"formula": "CsAgCl2", "space_group": "Cmcm", "share_of_atoms": 0.267, "formation_energy_eV_per_atom": -1.518, "structure_is_from": "the Materials Project"}, {"formula": "AgCl", "space_group": "Fm-3m", "share_of_atoms": 0.133, "formation_energy_eV_per_atom": -0.673, "structure_is_from": "the Materials Project"}], "energy_above_that_mixture_meV_per_atom": 9}, "notes_on_the_results": {"notes": ["Through its 6 Cl, Ag shares corners with 3 Ag (Ag–Cl–Ag 180°) and 3 Pu. Through its 6 Cl, Pu shares corners with 6 Ag. That count leaves out Cs.", "The starting structure's symmetry leaves electrons in a partly filled degenerate level, so strains that split it were tried too, and led to this state.", "Spin–orbit coupling, which the search of orders leaves out, splits an f shell's levels by itself, so the real crystal may gain nothing by distorting.", "A distortion to a lower symmetry strains the crystal by up to 0.6% and shifts atoms by up to 0.03 Å, which is averaged out in the structure that is given."]}, "run_times": {"relaxation_and_ground_state": ["The learned potential PET-OMat, first guess at the structure, which DFT may not use (15 atoms): 13 s on 4 vCPUs (AMD EPYC).", "r²SCAN+rVV10 single point (15 atoms, 18 k-points, spin-polarised): 73 s on 4 vCPUs (Intel Xeon).", "r²SCAN+rVV10 single point, 27 runs (spin-polarised): from 17 s (15 atoms, 60 k-points, light settings) to 3.2 min (30 atoms, 50 k-points, light settings) on 16 vCPUs, summing to 37 min.", "r²SCAN+rVV10 single point (30 atoms, 120 k-points, spin-polarised): 16 min on 32 vCPUs (Intel Xeon).", "r²SCAN+rVV10 relaxation, with its SCF unconverged (15 atoms, 48 k-points, spin-polarised, 2 steps): 4.5 min on 16 vCPUs (Intel Xeon).", "r²SCAN+rVV10 relaxation, 5 runs (spin-polarised): from 3.5 min (15 atoms, 240 k-points, 2 steps) to 13 min (30 atoms, 120 k-points, 7 steps) on 16 vCPUs (Intel Xeon), summing to 36 min.", "r²SCAN+rVV10 single point, with its SCF unconverged (30 atoms, 120 k-points, spin-polarised): 12 min on 16 vCPUs (Intel Xeon).", "r²SCAN+rVV10 single point with band energies, with its SCF unconverged, 3 runs (30 atoms, 120 k-points, spin-polarised): from 13 min (bands at 69 k-points) to 20 min (bands at 185 k-points) on 16 vCPUs (Intel Xeon), summing to 52 min.", "r²SCAN+rVV10 single point with band energies, 4 runs (30 atoms, spin-polarised): from 11 min (120 k-points, bands at 69 k-points) to 20 min (45 k-points, bands at 14 k-points) on 16 vCPUs (Intel Xeon), summing to 64 min.", "r²SCAN+rVV10+SOC single point with band energies (30 atoms, 45 k-points, bands at 14 k-points): 2.1 h on 16 vCPUs (Intel Xeon).", "Together these used 97 vCPU-hours."]}}